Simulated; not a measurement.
{"formula": "Sc2GeTe", "space_group": "R-3m", "property": "band gap", "method": {"name": "HSE06, without phonons or spin–orbit coupling, but for the values that name the coupling", "program": "dft", "known_error": "In our tests HSE06 closed several narrow gaps, of up to 0.3 eV, and an optical one of 0.75 eV. A zero can also be false where the real crystal has a lower symmetry."}, "notes": ["The calculation keeps the crystal's symmetry, so it could miss a gap that needs orbitals or charges to order, or atoms to pair."], "caution": "The crystal's structure or ground state is in some doubt; see the notes after the results.", "structure": {"cell": {"a": 4.013, "c": 20.126}, "sites": [["Sc", "6c", 0, 0, 0.2612], ["Ge", "3a", 0, 0, 0], ["Te", "3b", 0, 0, 0.5]], "relaxed_in": "r²SCAN", "starting_structure": "a calculated one from the Alexandria database"}, "values": {"band_gap_eV": 0.0, "band_gap_with_spin_orbit_eV": 0.0}, "ground_state": {"method": "r²SCAN", "program": "dft", "energy_above_hull_meV_per_atom": 20, "band_gap_eV": 0.0, "band_gap_with_spin_orbit_eV": 0.0, "magnetic_order": "none"}, "notes_on_the_results": {"notes": ["When HSE06 is made self-consistent with spin–orbit coupling, there is still no gap.", "The remaining notes are on the crystal's structure and ground state.", "The crystal lies 20 meV per atom above another structure of this formula, one built by analogy with a form of Sc₂CTe, in space group P6_3/mmc."]}, "run_times": {"this_property": ["HSE06 single point with band energies (4 atoms, 196 k-points, bands at 1 k-point): 16 s on 16 vCPUs (AMD EPYC).", "r²SCAN+SOC single point with band energies (4 atoms, 256 k-points, with a search for the band edges over many further k-points): 7 s on 16 vCPUs (AMD EPYC).", "HSE06+SOC single point with band energies (4 atoms, 196 k-points, bands at 1 k-point): 2.4 min on 16 vCPUs (AMD EPYC).", "Together these used 45 vCPU-minutes."]}}